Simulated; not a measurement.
{"conductor": "Mo (bcc)", "boundary": "Σ9 (114)[1-10] symmetric tilt boundary", "disorientation_deg": 38.9, "series": ["The resistance of grain boundaries in Mo (bcc): symmetric tilt about [1-10]", "The resistance of grain boundaries in Mo (bcc): the misorientation of the (114) twin, on other planes through [1-10]", "The resistance of the Σ9 (114)[1-10] symmetric tilt boundary in cubic conductors"], "method": "Landauer transmission at zero bias between two semi-infinite perfect crystals, from plane-wave PAW DFT in our DFT code, in r²SCAN, PBEsol and LAK (the meta-GGA of Lebeda, Aschebrock and Kümmel), all on one structure. The junction's potential comes from a slab of 66 atoms, with about 15 Å or more of each crystal, k-points that span 38 Å or more, a Gaussian smearing of 0.1 eV and no search for lower electronic states. The program then solved that slab again with Fermi–Dirac occupations at 300 K, on k-points that it chose for an error of 1% in the resistance (301 inequivalent ones in r²SCAN, where the table of runs counts the first run's). Each crystal's potential comes from a bulk run of its own. The plane waves fade out smoothly around 450 eV in r²SCAN, 300 eV in PBEsol and 570 eV in LAK. The conductance per area, G, is averaged over the electrons' energies at 300 K, with the atoms at rest, and is summed over 679 inequivalent k-points in r²SCAN, which the program refined. With G₁ and G₂ the perfect crystals' ballistic conductances, the specific resistance is 1/G − (1/G₁ + 1/G₂)/2, a formula that takes the arriving electrons' directions to be randomised. 1 fΩ m² is 10⁻¹⁵ Ω m².", "structure_found_by": "The clean boundary is flat, ordered and at 0 K. 4,079 trials on interatomic potentials, ranked by the learned potential PET-MAD, proposed its forms. r²SCAN relaxed the best in a periodic bicrystal, whose boundaries are about 14 Å apart, and this is the lowest that ended soundly, or the simplest that ties with it. It was then set between two perfect crystals at r²SCAN's lattice, which were held at the offset of that bicrystal's grains, and r²SCAN relaxed the 20 Å between them again, in a slab with about 7 Å or more of each.", "tests": "On 15 ordered grain boundaries in 11 conductors, 25 Å of each crystal in the slab changed the resistance by at most 0.5%. Relaxing a region about 10 Å thicker around each of those boundaries changed its resistance by at most 2%. As a second code, SIESTA with TBtrans repeated 200 of our smaller ordered boundaries in PBEsol, on the same structures and by the same formula. Of those, 95 had a guest, and 183 were drawn at random. It gave no result on 2 more. Our DFT code's whole resistance differed from SIESTA's by a median 1.3%, and by at most 20%.", "lab_check": "This method missed its lab check. As a share of what measured polycrystals show for each boundary crossed, which is itself uncertain by up to twofold, the median resistance of clean coincidence boundaries was about 90% in Al, 20% in Cu and 20% in Ni. Against less certain measurements it was about 50% in Au and 80% in Mo. Aluminium's coherent twin resisted 9 times as much as in its one measurement, in each of two programs. Earlier studies by this method missed too, as real boundaries in bulk metals resisted more than the calculated ones.", "results": {"r²SCAN": {"specific_resistance_fOhm_m2": 0.891, "conductance_per_fOhm_m2": 0.5869, "perfect_crystal's_ballistic_conductance_per_fOhm_m2": 1.23, "percent_of_channels_reflected": 52.3, "program's_estimate_of_the_k_sum's_error_in_the_conductance_percent": 0.7}, "PBEsol": {"specific_resistance_fOhm_m2": 0.841, "conductance_per_fOhm_m2": 0.6136, "perfect_crystal's_ballistic_conductance_per_fOhm_m2": 1.27, "percent_of_channels_reflected": 51.6, "program's_estimate_of_the_k_sum's_error_in_the_conductance_percent": 0.8}, "LAK": {"specific_resistance_fOhm_m2": 0.956, "conductance_per_fOhm_m2": 0.5557, "perfect_crystal's_ballistic_conductance_per_fOhm_m2": 1.19, "percent_of_channels_reflected": 53.1, "program's_estimate_of_the_k_sum's_error_in_the_conductance_percent": 0.7}}, "range_across_methods_as_percent_of_their_mean": 12.9, "resistivity_that_one_such_boundary_across_a_line_every_10_nm_would_add_uOhm_cm": {"r²SCAN": 8.91, "PBEsol": 8.41, "LAK": 9.56}, "copper_calculated_likewise": {"boundary": "Σ5 (210)[001] symmetric tilt boundary", "specific_resistance_fOhm_m2": {"r²SCAN": 0.142, "PBEsol": 0.14, "LAK": 0.146}, "this_boundary's_over_that": {"r²SCAN": 6.3, "PBEsol": 6.0, "LAK": 6.5}}, "the_boundary": {"about": "In r²SCAN, for the clean boundary in the periodic bicrystal. A bond joins atoms within 3.8 Å. An atom is disturbed if its neighbours lie, as a root mean square, over a tenth of the shortest bond from their places in either grain.", "lattice_constants_A": [3.151, 3.151, 3.151], "energy_J_m2": 2.092, "excess_volume_A3_per_A2": 0.28, "repeat's_area_A2": 21.1, "the_boundary's_plane_is": "no mirror or glide plane", "disturbed_atoms_per_nm2": 28.5, "net_bonds_missing_per_nm2": 14.2, "shortest_distances_A": {"bicrystal": {"Mo–Mo": 2.55}, "bulk": {"Mo–Mo": 2.73}}}, "its_electrons": {"method": "r²SCAN", "percent_reflected_at_0.15_eV_below_the_Fermi_level_at_it_and_0.15_eV_above": [52, 52, 52], "least_and_most_Bader_charge_e": {"between_the_crystals": {"Mo": [-0.25, 0.23]}, "in_the_lower_crystal": {"Mo": 0.0}}}, "structure": {"repeat_in_the_plane_A": [[4.4559, 0.0, 0.0], [-2.2279, 4.7262, 0.0]], "lower_crystal": {"fills_the_heights_below_A": 3.955, "vectors_A": [[-4.4559, 0.0, 0.0], [-2.2279, -4.7262, 0.0], [2.2279, 2.1005, 0.7426]], "atoms_A": [["Mo", -1.114, 3.732, 6.554]]}, "atoms_between_A": [["Mo", 3.342, 2.153, 4.325], ["Mo", 1.114, 4.252, 5.062], ["Mo", 1.114, 1.628, 5.808], ["Mo", -1.114, 3.726, 6.542], ["Mo", 3.342, 1.094, 7.311], ["Mo", 1.114, 3.2, 8.033], ["Mo", 1.114, 0.578, 8.777], ["Mo", -1.114, 2.696, 9.507], ["Mo", 3.342, 0.039, 10.282], ["Mo", 1.114, 2.163, 11.002], ["Mo", -1.114, 4.191, 11.702], ["Mo", 3.342, 1.641, 12.389], ["Mo", 1.114, 1.009, 13.726], ["Mo", 1.114, 3.637, 13.987], ["Mo", 3.342, 1.514, 15.112], ["Mo", -1.114, 4.083, 15.737], ["Mo", 1.114, 2.044, 16.514], ["Mo", 1.114, 4.646, 17.216], ["Mo", -1.114, 2.572, 17.994], ["Mo", 1.114, 0.452, 18.704], ["Mo", 1.114, 3.083, 19.465], ["Mo", 3.342, 0.977, 20.194], ["Mo", -1.114, 3.609, 20.953], ["Mo", 1.114, 1.508, 21.686], ["Mo", 1.114, 4.136, 22.437], ["Mo", 3.342, 2.039, 23.174]], "upper_crystal": {"fills_the_heights_above_A": 23.543, "vectors_A": [[4.4559, 0.0, 0.0], [2.2279, 4.7262, 0.0], [-2.2279, -2.1005, 0.7426]], "atoms_A": [["Mo", 3.342, 0.994, 20.201]]}}, "run_times": ["r²SCAN relaxation between two leads, in our DFT code (44 atoms): 60 s on 16 vCPUs (AMD EPYC).", "r²SCAN transmission in our DFT code (66 atoms): 168 s on one H200.", "PBEsol transmission in our DFT code (66 atoms): 113 s on one H200.", "LAK transmission in our DFT code (66 atoms): 221 s on one H200."]}